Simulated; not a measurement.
{"formula": "SrRhBN", "space_group": "P4/nmm", "property": "orbital make-up of the electronic states", "method": {"name": "r²SCAN, with Löwdin's projections of the states", "program": "our DFT code", "known_error": "In our tests on 61 crystals, our DFT code and VASP agreed within 0.05 eV on a centre and 1 point on a share nine times in ten, but another choice of orbitals often changes a share by 10 to 60% of itself, and typically moves a centre by 0.1 eV, or by 0.3 for an early metal's d and 0.7 for a metal's p."}, "notes": ["Our DFT code projects the states on free atoms' orbitals, made orthogonal by Löwdin's method, and our own script averages over energy, so counts and shares are approximate.", "A shell's centre is the mean energy of the middle 80% of its filled states, over all its element's atoms, and its marks are the means around their 10% and 90% points. Its count includes its share of the bonds, so a formally empty shell has one too.", "What a shell has below the lowest energy that is counted, as in the 2s bands of N, O and F, is left out, so its count can be short.", "Energies are from the Fermi level, and states are counted down to −12 eV. A shell may have gaps between its marks, so its centre is a mean and needn't be a level. Weight in a distant band can pull a mark far out, and the centre too.", "Densities of states are of both spins, and are converged to about 5%, except beside narrow peaks and in dips. Those at the Fermi level are averaged over about 0.1 eV, so beside a steep edge they take in its tail.", "The rest of the states lies in shells that aren't named, such as most elements' outer s, or in no orbital, as between the atoms. Most metals' empty p shells aren't projected on, so their neighbours' counts and shares take in part of that weight.", "The empty d shell of Sr is projected on for the shares, and not for the counts.", "The d shell of Sr is wide enough to take in part of the neighbours' states, so its weight at the Fermi level can be too high."], "structure": {"origin_choice": 2, "cell": {"a": 3.782, "c": 7.959}, "sites": [["Sr", "2c", 0.25, 0.25, 0.3368], ["Rh", "2a", 0.75, 0.25, 0], ["B", "2c", 0.25, 0.25, 0.841], ["N", "2c", 0.25, 0.25, 0.6678]], "relaxed_in": "r²SCAN", "starting_structure": "a calculated one from the Alexandria database"}, "values": {"filled_shells": {"Rh 4d": {"electrons_per_atom": 8.3, "centre_eV": -2.09, "lower_mark_eV": -4.9, "upper_mark_eV": -0.4}, "B 2p": {"electrons_per_atom": 2.0, "centre_eV": -3.99, "lower_mark_eV": -6.1, "upper_mark_eV": -2.3}, "N 2p": {"electrons_per_atom": 4.4, "centre_eV": -2.81, "lower_mark_eV": -5.0, "upper_mark_eV": -0.7}}, "states_at_the_fermi_level_per_eV_per_atom": 0.28, "mean_states_per_eV_per_atom_in_ranges_from_the_fermi_level": {"−1.5 to 0 eV": 0.93, "−0.3 to 0 eV": 0.57, "0 to 0.3 eV": 0.22, "0 to 1.5 eV": 0.16}, "shares_at_the_fermi_level_percent": {"Rh 4d": 71, "N 2p": 9, "B 2p": 7, "Sr 4d": 5, "the rest": 8}, "states_at_the_fermi_level_per_eV_per_atom_of_its_element": {"Sr 4d": 0.052, "Rh 4d": 0.79, "B 2p": 0.075, "N 2p": 0.1}}, "ground_state": {"method": "r²SCAN", "program": "our DFT code", "energy_above_hull_meV_per_atom": 28, "magnetic_order": "none"}, "notes_on_the_results": {"notes": ["Within 1.5 eV of the Fermi level the density of states, per eV and atom and averaged over about 0.1 eV, is highest (1.47) at −1.10 eV. It stays above half of that from −1.28 to −0.23 eV. Within 1.5 eV of the Fermi level it is lowest (0.089) at +1.00 eV."]}, "run_times": {"this_property": ["Our DFT code, r²SCAN single point with density of states, 2 runs (8 atoms, 405 k-points, 2,601-point k-mesh for the density of states): 9 to 10 s each on 16 vCPUs (AMD EPYC).", "Of these, the runs added for the analysis of the shells (methods run: r²SCAN) used 2.7 vCPU-minutes.", "Of these, the runs added for the analysis of the Fermi level (methods run: r²SCAN) used 2.4 vCPU-minutes.", "A calculation may also rest on runs that weren't added for it."]}}